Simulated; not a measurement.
{"formula": "Sc2SbSe", "space_group": "R-3m", "property": "orbital make-up of the electronic states", "method": {"name": "r²SCAN, with Löwdin's projections of the states", "program": "our DFT code", "known_error": "In our tests on 61 crystals, our DFT code and VASP agreed within 0.05 eV on a centre and 1 point on a share nine times in ten, but another choice of orbitals often changes a share by 10 to 60% of itself, and typically moves a centre by 0.1 eV, or by 0.3 for an early metal's d and 0.7 for a metal's p."}, "notes": ["Our DFT code projects the states on free atoms' orbitals, made orthogonal by Löwdin's method, and our own script averages over energy, so counts and shares are approximate.", "A shell's centre is the mean energy of the middle 80% of its filled states, over all its element's atoms, and its marks are the means around their 10% and 90% points. Its count includes its share of the bonds, so a formally empty shell has one too.", "Energies are from the Fermi level, and states are counted down to −17 eV. A shell may have gaps between its marks, so its centre is a mean and needn't be a level. Weight in a distant band can pull a mark far out, and the centre too.", "Densities of states are of both spins, and are converged to about 5%, except beside narrow peaks and in dips. Those at the Fermi level are averaged over about 0.1 eV, so beside a steep edge they take in its tail.", "The rest of the states lies in shells that aren't named, such as most elements' outer s, or in no orbital, as between the atoms. Most metals' empty p shells aren't projected on, so their neighbours' counts and shares take in part of that weight.", "The d shell of Sc is wide enough to take in part of the neighbours' states, so its weight in the filled states and at the Fermi level can be too high.", "These states are calculated without spin–orbit coupling, which would split Sb 5p and Se 4p."], "caution": "The crystal's structure or ground state is in some doubt; see the notes after the results.", "values": {"filled_shells": {"Sc 3d": {"electrons_per_atom": 1.9, "centre_eV": -2.96, "lower_mark_eV": -7.5, "upper_mark_eV": -0.3}, "Sb 5s": {"electrons_per_atom": 1.6, "centre_eV": -10.01, "lower_mark_eV": -10.7, "upper_mark_eV": -8.6}, "Sb 5p": {"electrons_per_atom": 4.0, "centre_eV": -3.05, "lower_mark_eV": -5.1, "upper_mark_eV": -1.7}, "Se 4p": {"electrons_per_atom": 4.8, "centre_eV": -5.1, "lower_mark_eV": -6.2, "upper_mark_eV": -3.7}}, "states_at_the_fermi_level_per_eV_per_atom": 0.49, "mean_states_per_eV_per_atom_in_ranges_from_the_fermi_level": {"−1.5 to 0 eV": 0.21, "−0.3 to 0 eV": 0.39, "0 to 0.3 eV": 0.54, "0 to 1.5 eV": 1.21}, "shares_at_the_fermi_level_percent": {"Sc 3d": 85, "Sb 5p": 5, "Se 4p": 3, "the rest": 7}, "states_at_the_fermi_level_per_eV_per_atom_of_its_element": {"Sc 3d": 0.84, "Sb 5s": 0.004, "Sb 5p": 0.1, "Se 4p": 0.054}}, "structure": {"cell": {"a": 4.001, "c": 19.772}, "sites": [["Sc", "6c", 0, 0, 0.2456], ["Sb", "3a", 0, 0, 0], ["Se", "3b", 0, 0, 0.5]], "relaxed_in": "r²SCAN", "starting_structure": "a calculated one from the Alexandria database"}, "ground_state": {"method": "r²SCAN", "program": "our DFT code", "energy_above_hull_meV_per_atom": 38, "magnetic_order": "none"}, "notes_on_the_results": {"notes": ["Within 1.5 eV of the Fermi level the density of states, per eV and atom and averaged over about 0.1 eV, is highest (2.54) at the upper end of that range. Within 1.5 eV of the Fermi level it is lowest (0.12) at −1.10 eV.", "The remaining notes are on the crystal's structure and ground state.", "The crystal lies 38 meV per atom above another structure of this formula, one built by analogy with a form of Sc₂SbS, in space group Pnma."]}, "run_times": {"this_property": ["Our DFT code, r²SCAN single point with density of states (4 atoms, 10×10×10 k-mesh, 19×19×19 k-mesh for the density of states): 14 s on 16 vCPUs (AMD EPYC)."]}}